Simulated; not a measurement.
{"formula": "BiOI", "space_group": "P4/nmm", "property": "an insulator's band gap by Slater's half-occupation idea, a semilocal stand-in for GW", "method": {"name": "the DFT-1/2 method, starting from the crystal as relaxed in r²SCAN+rVV10", "program": "VASP 6.6.1; Quantum ESPRESSO 7.5 for the free atoms' tabulated potentials", "run_in": "PBEsol-1/2", "in_general": "Ferreira, Marques and Teles's method (2008) adds to PBEsol the change in an atom's potential on losing half an electron, cut off to give the widest gap. It is self-consistent, without spin–orbit coupling. Against Tran and Blaha's measured gaps (2017), ours average 0.3 eV too wide for 32 semiconductors (at worst 1.0), and too narrow for five wide-gap oxides (0.5), seven wide-gap halides (1.0), and copper(I) oxide and halides (0.9). Quantum ESPRESSO's atomic code gives that change in the potential, and VASP the levels. Our own scripts trim the change, add it to the PAW data, choose the shells and radii, and find the band edges.", "caveats": ["Its base functional and its rule for d shells were kept here partly because the alternatives overshot measured gaps further, and this crystal may have been among those compared."]}, "structure": {"origin_choice": 2, "cell": {"a": 3.99, "c": 9.239}, "sites": [["Bi", "2c", 0.25, 0.25, 0.1319], ["O", "2a", 0.75, 0.25, 0], ["I", "2c", 0.25, 0.25, 0.6689]], "relaxed_in": "r²SCAN+rVV10", "starting_structure": "a measured one from the Crystallography Open Database"}, "values": {"band_gap_in_PBEsol-1/2_in_eV": 3.22, "excess_of_the_least_direct_gap_over_the_band_gap_in_PBEsol-1/2_in_eV": 0.14}, "notes_on_the_results": {"notes": ["Band gap in PBEsol-1/2, by VASP, on the structure that r²SCAN+rVV10 gave: 3.22 eV, indirect, from a point near k = (0.44, 0, 0.43) to Z. The least direct gap is 3.36 eV, at Z. Here k is in the reciprocal axes of the conventional cell.", "In plain PBEsol, the valence top's projection on the atoms' orbitals is 98% I p. O 2p came to hold a quarter of it once another shell had been corrected. Half an electron was taken from each of I 5p and O 2p.", "The radii were scanned on a coarser k-mesh, where plain PBEsol gives a gap of 1.45 eV. With I 5p's potential cut off at 1.98, 2.32 and 2.71 Å, the gap is 3.02, 3.20 and 3.00 eV, against 1.74 without it, so 2.31 Å was taken, at the peak of a curve through those. With O 2p's potential cut off at 1.03, 1.21 and 1.41 Å, the gap is 3.16, 3.20 and 3.16 eV, against 2.63 without it, so 1.20 Å was taken, at the peak of a curve through those.", "With the correction, the projection is 98% I p at the valence top, and 77% Bi p and 12% O s at the conduction bottom. Spin–orbit coupling, which is left out, would lower a bottom of Bi p and narrow the gap.", "Band gap in r²SCAN+rVV10 itself, by our DFT code in the ground state: 1.90 eV, indirect, from a point near k = (0.42, 0, 0.5) to Z."]}, "run_times": {"this_calculation": ["VASP, PBEsol-1/2 ground state and band-edge search, with the coarser runs that choose the correction (6 atoms, 64 k-points): 2.9 min on 16 vCPUs (AMD EPYC)."]}}